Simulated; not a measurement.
{"material": "amorphous Hf₀.₆Zn₀.₄O₀.₉₇N₀.₄₂ on Si", "family": "amorphous insulators on silicon, germanium and other cubic channels", "design": {"channel": "Si", "host": "Hf", "guest": "Zn", "share": 0.4, "nitrogen": 0.3}, "what": "one periodic stack of amorphous Hf₀.₆Zn₀.₄O₀.₉₇N₀.₄₂ and Si(001), with two interfaces", "formula": "Hf32Zn21N26O62Si88", "method": "A stack is periodic, with two abrupt interfaces on Si(001), and has no native oxide, interlayer, hydrogen or fixed charge. The insulator has just enough extra anions to take the electrons of the faces' cut bonds. The insulator was melted and quenched between the faces by the learned potential PET-MAD, with every mass set to 25 u, under restraints that keep the channel whole, its back bonds free of anions, the anions apart and the film unpolarised. Then r²SCAN relaxed it for up to about eight steps at one k-point, with the channel's inner planes held, and lined up the two sides by the potentials at their atoms. The insulator's edges are medians over 6 cells of the glass alone, which PET-MAD quenched and r²SCAN relaxed. They are from PBE0 with 1/ε∞ of exact exchange, in one snapshot of PET-MAD's zero-point and 300 K vibrations. The channel's edges are HSE06's at r²SCAN's lattice, with the valence edge raised as spin–orbit coupling raises r²SCAN's. The code is our DFT code, but for the channel's lattice and spin–orbit shift and the glass's ε∞, which are VASP's.", "check_against_measurements": {"summary": "This method failed its check, against internal photoemission from one group on 12 channels and photoemission from seven groups on silicon. Between channels, a change in the insulator's conduction edge over the channel's valence edge was 0.68 eV off (root mean square), where 0.5 was allowed and predicting no change gives 0.70. A change of insulator was 0.69 eV off for electrons, against 0.64, and 0.87 for holes, against 0.92. Without silica, both were about twice as far off as predicting no change. Against internal photoemission, the conduction edges of insulators other than silica lay 0.5 eV too low on silicon, on average, and 0.5 eV too high on germanium. Barriers for holes were 0.7 eV too high on average, and Al₂O₃'s and HfO₂'s on silicon 0.9 to 2.3 eV too high. Nine of the alloy channels weren't compared, SiGe among them. The channel's gap, which the barrier for electrons subtracts, is unchecked, as are the density, the permittivity and the bonds.", "properties": {}}, "caveats": ["The potential feels no long-range field, and it sets where the ions near the interface end up, and so the interface's dipole. Melting eight pairs again in r²SCAN moved their mean barriers by up to 0.7 eV, and the standard errors leave that out.", "A stack has a gap if r²SCAN gives it over 0.3 eV at its one k-point. The others are averaged in, and the mean is unsound if they are the majority.", "By our own rule, a cell is partly crystallised if its cations' strongest Bragg peak is over half a perfect crystal's. Glassy ones have 0.15 to 0.4 of it, and some lie between.", "The hybrid's gaps of these glasses can miss those of real films by about 2 eV either way. Silica's is 9.9 eV against a measured 8.9 (Afanas'ev and Stesmans, 2000)."], "against_photoemission": "This very pair wasn't compared. In the check's HfO₂ on Si, the insulator's conduction edge over the channel's valence edge is 0.65 eV below the median of 3 series of measurements (whose values span 0.1 eV), and the barrier for holes is 1.12 eV above the median of 6 series of measurements (whose values span 0.6 eV). In the check's Hf₀.₇Si₀.₃O₂ on Si, the insulator's conduction edge over the channel's valence edge is 0.37 eV below the median of 2 series of measurements (whose values span 0.5 eV), and the barrier for holes is 1.20 eV above the median of 2 series of measurements (whose values span 0.6 eV). In the check's Hf₀.₉Si₀.₁O₂ on Si, the insulator's conduction edge over the channel's valence edge is 0.25 eV below one group's measured value, and the barrier for holes is 0.63 eV above one group's measured value. Nitrogen moves the valence edge, and this design may miss by another amount.", "this_stack": {"electron_barrier_ev": 0.393, "hole_barrier_ev": 2.352, "r2scan_gap_at_one_k_point_ev": 1.13}, "mean_of_all_stacks": {"electron_barrier_ev": 0.796, "hole_barrier_ev": 1.948, "percent_with_a_gap": 60.0}, "partly_crystallised": false, "strongest_bragg_peak_of_the_cations": 0.254, "mean_atom_of_the_channel_faces": {"bonds_to_insulator_anions": 2.0, "bonds_to_insulator_cations": 0.0, "bonds_along_the_face": 0.0, "share_with_under_four_bonds": 0.0}, "largest_force_left_ev_angstrom": 0.131, "quench_ps": 14.1, "structure_from_learned_potential": {"lattice_angstrom": [[10.88, 0.0, 0.0], [0.0, 10.88, 0.0], [0.0, 0.0, 30.681]], "sites_fractional": [["Si", 0.0219, 0.0218, 0.4494], ["Si", 0.2225, 0.243, 0.4433], ["Si", 0.0227, 0.5131, 0.4458], ["Si", 0.2246, 0.7287, 0.4392], ["Si", 0.5278, 0.0009, 0.4517], ["Si", 0.7319, 0.2178, 0.4498], ["Si", 0.5198, 0.5305, 0.4382], ["Si", 0.7277, 0.7293, 0.4351], ["Si", 0.1209, 0.377, 0.3969], ["Si", 0.3764, 0.1202, 0.4066], ["Si", 0.1181, 0.8779, 0.4005], ["Si", 0.3735, 0.6293, 0.3955], ["Si", 0.6299, 0.3704, 0.4038], ["Si", 0.8752, 0.1208, 0.4028], ["Si", 0.6221, 0.8782, 0.3967], ["Si", 0.878, 0.6162, 0.3996], ["Si", 0.9945, 0.2481, 0.3555], ["Si", 0.2517, 0.0009, 0.3574], ["Si", 0.9971, 0.7499, 0.3554], ["Si", 0.2496, 0.499, 0.3535], ["Si", 0.4991, 0.2472, 0.3586], ["Si", 0.7525, 0.002, 0.355], ["Si", 0.4984, 0.7539, 0.3528], ["Si", 0.7497, 0.4937, 0.3558], ["Si", 0.125, 0.125, 0.3103], ["Si", 0.375, 0.375, 0.3103], ["Si", 0.125, 0.625, 0.3103], ["Si", 0.375, 0.875, 0.3103], ["Si", 0.625, 0.125, 0.3103], ["Si", 0.875, 0.375, 0.3103], ["Si", 0.625, 0.625, 0.3103], ["Si", 0.875, 0.875, 0.3103], ["Si", 0.0, 0.0, 0.266], ["Si", 0.25, 0.25, 0.266], ["Si", 0.0, 0.5, 0.266], ["Si", 0.25, 0.75, 0.266], ["Si", 0.5, 0.0, 0.266], ["Si", 0.75, 0.25, 0.266], ["Si", 0.5, 0.5, 0.266], ["Si", 0.75, 0.75, 0.266], ["Si", 0.125, 0.375, 0.2216], ["Si", 0.375, 0.125, 0.2216], ["Si", 0.125, 0.875, 0.2216], ["Si", 0.375, 0.625, 0.2216], ["Si", 0.625, 0.375, 0.2216], ["Si", 0.875, 0.125, 0.2216], ["Si", 0.625, 0.875, 0.2216], ["Si", 0.875, 0.625, 0.2216], ["Si", 0.0, 0.25, 0.1773], ["Si", 0.25, 0.0, 0.1773], ["Si", 0.0, 0.75, 0.1773], ["Si", 0.25, 0.5, 0.1773], ["Si", 0.5, 0.25, 0.1773], ["Si", 0.75, 0.0, 0.1773], ["Si", 0.5, 0.75, 0.1773], ["Si", 0.75, 0.5, 0.1773], ["Si", 0.125, 0.125, 0.133], ["Si", 0.375, 0.375, 0.133], ["Si", 0.125, 0.625, 0.133], ["Si", 0.375, 0.875, 0.133], ["Si", 0.625, 0.125, 0.133], ["Si", 0.875, 0.375, 0.133], ["Si", 0.625, 0.625, 0.133], ["Si", 0.875, 0.875, 0.133], ["Si", 0.0057, 0.9929, 0.0881], ["Si", 0.254, 0.2456, 0.0862], ["Si", 0.0078, 0.4912, 0.089], ["Si", 0.2551, 0.7452, 0.0871], ["Si", 0.5019, 0.9989, 0.0861], ["Si", 0.754, 0.2438, 0.0865], ["Si", 0.5004, 0.4965, 0.0919], ["Si", 0.7519, 0.7496, 0.0903], ["Si", 0.1371, 0.3784, 0.0404], ["Si", 0.3672, 0.1083, 0.0386], ["Si", 0.1197, 0.8561, 0.0418], ["Si", 0.3929, 0.6225, 0.0451], ["Si", 0.6047, 0.3598, 0.0479], ["Si", 0.8909, 0.1216, 0.0421], ["Si", 0.6448, 0.8846, 0.0439], ["Si", 0.8663, 0.606, 0.0505], ["Si", 0.0427, 0.2216, 0.9975], ["Si", 0.2236, 0.9883, 0.9934], ["Si", 0.968, 0.7353, 0.0021], ["Si", 0.2805, 0.4967, 0.9965], ["Si", 0.4635, 0.2664, 0.9978], ["Si", 0.7964, 0.9797, 0.9948], ["Si", 0.5552, 0.7235, 0.0053], ["Si", 0.7181, 0.4951, 0.0073], ["Hf", 0.3935, 0.6425, 0.8378], ["N", 0.7826, 0.0645, 0.9478], ["O", 0.9852, 0.6438, 0.8343], ["O", 0.6792, 0.4749, 0.5299], ["Zn", 0.3282, 0.1898, 0.5237], ["Hf", 0.359, 0.71, 0.6152], ["O", 0.4857, 0.9976, 0.81], ["O", 0.7301, 0.5436, 0.8035], ["Hf", 0.7471, 0.0648, 0.6232], ["O", 0.106, 0.2941, 0.8206], ["Hf", 0.433, 0.2541, 0.6129], ["O", 0.2025, 0.371, 0.7415], ["Hf", 0.3465, 0.7411, 0.9336], ["O", 0.5533, 0.7389, 0.8177], ["O", 0.7072, 0.9163, 0.659], ["O", 0.9671, 0.9462, 0.7001], ["O", 0.224, 0.7272, 0.8774], ["N", 0.804, 0.5529, 0.8947], ["O", 0.7697, 0.7965, 0.4807], ["N", 0.7811, 0.2368, 0.5033], ["Hf", 0.3961, 0.4601, 0.5395], ["Zn", 0.6269, 0.5438, 0.8923], ["Hf", 0.0818, 0.791, 0.6961], ["Hf", 0.2788, 0.3628, 0.8063], ["Zn", 0.9851, 0.9081, 0.5739], ["O", 0.1241, 0.6235, 0.4542], ["O", 0.1336, 0.1087, 0.9829], ["N", 0.5103, 0.9312, 0.5026], ["O", 0.2265, 0.5411, 0.546], ["O", 0.0788, 0.0118, 0.6137], ["O", 0.5296, 0.2222, 0.9512], ["N", 0.866, 0.8418, 0.9804], ["N", 0.9954, 0.8266, 0.8974], ["N", 0.3666, 0.5958, 0.6716], ["O", 0.4792, 0.8569, 0.7316], ["Zn", 0.332, 0.9114, 0.5144], ["N", 0.2513, 0.9078, 0.9464], ["O", 0.289, 0.0125, 0.7287], ["Hf", 0.0111, 0.3016, 0.7541], ["O", 0.6062, 0.3626, 0.891], ["Zn", 0.8047, 0.7919, 0.6857], ["O", 0.7695, 0.817, 0.7486], ["N", 0.7399, 0.0702, 0.7506], ["N", 0.9376, 0.6932, 0.669], ["O", 0.2225, 0.9653, 0.8293], ["O", 0.6133, 0.2581, 0.8064], ["Hf", 0.0612, 0.6536, 0.8939], ["O", 0.491, 0.7954, 0.9649], ["N", 0.9949, 0.7358, 0.562], ["O", 0.361, 0.2214, 0.7726], ["O", 0.936, 0.38, 0.6994], ["Hf", 0.1162, 0.6449, 0.7844], ["N", 0.3702, 0.3805, 0.9745], ["O", 0.1028, 0.4525, 0.6358], ["N", 0.2443, 0.3122, 0.493], ["O", 0.4795, 0.2891, 0.5434], ["O", 0.8392, 0.0111, 0.5732], ["Zn", 0.0121, 0.087, 0.6659], ["O", 0.4629, 0.6042, 0.5744], ["O", 0.9829, 0.9945, 0.4997], ["Zn", 0.6263, 0.9452, 0.7386], ["N", 0.1397, 0.6176, 0.7187], ["Hf", 0.1313, 0.3816, 0.5397], ["O", 0.341, 0.109, 0.6506], ["N", 0.9904, 0.4587, 0.4967], ["O", 0.4443, 0.4735, 0.8051], ["Zn", 0.4688, 0.1706, 0.8232], ["O", 0.0404, 0.071, 0.8907], ["Zn", 0.6935, 0.2099, 0.7205], ["Hf", 0.7857, 0.7113, 0.9367], ["Hf", 0.8477, 0.397, 0.5322], ["O", 0.5571, 0.5867, 0.7382], ["Hf", 0.6966, 0.2056, 0.9162], ["O", 0.6182, 0.12, 0.4593], ["N", 0.9832, 0.2845, 0.5672], ["O", 0.2385, 0.5958, 0.9574], ["Hf", 0.2859, 0.1944, 0.7121], ["Zn", 0.6707, 0.6922, 0.7735], ["N", 0.9717, 0.6261, 0.9579], ["Zn", 0.6188, 0.7978, 0.6232], ["Zn", 0.9195, 0.1354, 0.5325], ["N", 0.85, 0.263, 0.8732], ["O", 0.6332, 0.6266, 0.6503], ["O", 0.7672, 0.3873, 0.971], ["O", 0.5479, 0.406, 0.6177], ["Zn", 0.4049, 0.9282, 0.6805], ["O", 0.2568, 0.7781, 0.4882], ["O", 0.2882, 0.3356, 0.5831], ["Zn", 0.6167, 0.8013, 0.5175], ["Hf", 0.3354, 0.9249, 0.7825], ["Hf", 0.7762, 0.166, 0.8135], ["O", 0.2347, 0.8318, 0.6619], ["O", 0.1056, 0.1955, 0.7024], ["Hf", 0.883, 0.4798, 0.8319], ["Hf", 0.9051, 0.9572, 0.7636], ["Hf", 0.0303, 0.2503, 0.8804], ["O", 0.014, 0.2885, 0.9492], ["O", 0.6184, 0.6376, 0.4541], ["Hf", 0.9116, 0.4548, 0.939], ["N", 0.5905, 0.1337, 0.5976], ["O", 0.654, 0.0874, 0.8678], ["Hf", 0.1553, 0.9252, 0.8881], ["Hf", 0.9451, 0.3534, 0.6305], ["O", 0.3514, 0.281, 0.862], ["O", 0.1265, 0.1293, 0.4532], ["Zn", 0.8716, 0.7439, 0.5228], ["N", 0.3239, 0.0486, 0.5557], ["Zn", 0.1487, 0.6984, 0.5333], ["N", 0.8375, 0.48, 0.6001], ["N", 0.4463, 0.5668, 0.8964], ["Hf", 0.4354, 0.378, 0.9098], ["O", 0.4435, 0.4963, 0.4812], ["O", 0.6908, 0.7291, 0.5682], ["O", 0.3048, 0.7375, 0.7818], ["O", 0.0488, 0.8154, 0.7637], ["O", 0.8457, 0.9849, 0.8283], ["Hf", 0.5777, 0.8892, 0.8567], ["Hf", 0.6087, 0.4234, 0.7766], ["N", 0.6198, 0.3578, 0.7145], ["Zn", 0.4067, 0.6875, 0.7267], ["O", 0.4258, 0.8219, 0.879], ["Hf", 0.861, 0.9602, 0.8941], ["Hf", 0.2222, 0.4792, 0.6838], ["O", 0.8638, 0.1854, 0.6493], ["Hf", 0.2539, 0.972, 0.6093], ["O", 0.9979, 0.4933, 0.7756], ["N", 0.4544, 0.8694, 0.6209], ["O", 0.3665, 0.3385, 0.6748], ["Zn", 0.9378, 0.6353, 0.6095], ["Zn", 0.958, 0.5518, 0.7072], ["Zn", 0.6377, 0.2088, 0.5396], ["Hf", 0.6597, 0.5495, 0.5878], ["O", 0.8399, 0.3301, 0.7877], ["O", 0.9631, 0.1301, 0.7752], ["O", 0.2289, 0.5393, 0.8234], ["N", 0.6583, 0.6223, 0.9796], ["O", 0.029, 0.4517, 0.8857], ["N", 0.7182, 0.8342, 0.8948], ["Hf", 0.5337, 0.4895, 0.6787], ["O", 0.2463, 0.804, 0.5763], ["Zn", 0.5008, 0.9953, 0.5691]]}, "structure_after_r2scan": {"lattice_angstrom": [[10.88, 0.0, 0.0], [0.0, 10.88, 0.0], [0.0, 0.0, 30.681]], "sites_fractional": [["Si", 0.0162, 0.029, 0.4435], ["Si", 0.2199, 0.2433, 0.4435], ["Si", 0.0192, 0.5146, 0.4452], ["Si", 0.2211, 0.7304, 0.4407], ["Si", 0.5287, 0.0042, 0.4507], ["Si", 0.7289, 0.2235, 0.4482], ["Si", 0.5185, 0.5325, 0.4355], ["Si", 0.726, 0.7306, 0.4342], ["Si", 0.1209, 0.379, 0.3971], ["Si", 0.3742, 0.1215, 0.4072], ["Si", 0.1179, 0.8787, 0.4], ["Si", 0.3706, 0.6339, 0.3955], ["Si", 0.628, 0.373, 0.4022], ["Si", 0.871, 0.1288, 0.4001], ["Si", 0.6211, 0.8798, 0.396], ["Si", 0.876, 0.6173, 0.3993], ["Si", 0.9966, 0.251, 0.3543], ["Si", 0.252, 0.0016, 0.357], ["Si", 0.9971, 0.7493, 0.3551], ["Si", 0.2501, 0.5003, 0.3535], ["Si", 0.4981, 0.2466, 0.358], ["Si", 0.7519, 0.0021, 0.354], ["Si", 0.4979, 0.7545, 0.3523], ["Si", 0.7496, 0.4949, 0.3549], ["Si", 0.125, 0.125, 0.3103], ["Si", 0.375, 0.375, 0.3103], ["Si", 0.125, 0.625, 0.3103], ["Si", 0.375, 0.875, 0.3103], ["Si", 0.625, 0.125, 0.3103], ["Si", 0.875, 0.375, 0.3103], ["Si", 0.625, 0.625, 0.3103], ["Si", 0.875, 0.875, 0.3103], ["Si", 0.0, 0.0, 0.266], ["Si", 0.25, 0.25, 0.266], ["Si", 0.0, 0.5, 0.266], ["Si", 0.25, 0.75, 0.266], ["Si", 0.5, 0.0, 0.266], ["Si", 0.75, 0.25, 0.266], ["Si", 0.5, 0.5, 0.266], ["Si", 0.75, 0.75, 0.266], ["Si", 0.125, 0.375, 0.2216], ["Si", 0.375, 0.125, 0.2216], ["Si", 0.125, 0.875, 0.2216], ["Si", 0.375, 0.625, 0.2216], ["Si", 0.625, 0.375, 0.2216], ["Si", 0.875, 0.125, 0.2216], ["Si", 0.625, 0.875, 0.2216], ["Si", 0.875, 0.625, 0.2216], ["Si", 0.0, 0.25, 0.1773], ["Si", 0.25, 0.0, 0.1773], ["Si", 0.0, 0.75, 0.1773], ["Si", 0.25, 0.5, 0.1773], ["Si", 0.5, 0.25, 0.1773], ["Si", 0.75, 0.0, 0.1773], ["Si", 0.5, 0.75, 0.1773], ["Si", 0.75, 0.5, 0.1773], ["Si", 0.125, 0.125, 0.133], ["Si", 0.375, 0.375, 0.133], ["Si", 0.125, 0.625, 0.133], ["Si", 0.375, 0.875, 0.133], ["Si", 0.625, 0.125, 0.133], ["Si", 0.875, 0.375, 0.133], ["Si", 0.625, 0.625, 0.133], ["Si", 0.875, 0.875, 0.133], ["Si", 0.004, 0.9962, 0.0885], ["Si", 0.2535, 0.2476, 0.0864], ["Si", 0.0056, 0.4943, 0.0889], ["Si", 0.2531, 0.7485, 0.0874], ["Si", 0.5016, 1.0, 0.0865], ["Si", 0.7535, 0.2458, 0.0872], ["Si", 0.4994, 0.4985, 0.0917], ["Si", 0.7513, 0.75, 0.0898], ["Si", 0.1376, 0.3847, 0.0409], ["Si", 0.3697, 0.114, 0.0388], ["Si", 0.1195, 0.8628, 0.0421], ["Si", 0.3916, 0.6282, 0.0456], ["Si", 0.6069, 0.3631, 0.048], ["Si", 0.891, 0.1281, 0.0425], ["Si", 0.644, 0.888, 0.0438], ["Si", 0.8689, 0.6098, 0.0483], ["Si", 0.0434, 0.2298, 0.9981], ["Si", 0.2239, 0.9976, 0.995], ["Si", 0.9675, 0.7479, 0.0014], ["Si", 0.2813, 0.5034, 0.9973], ["Si", 0.464, 0.2738, 0.9981], ["Si", 0.7942, 0.9894, 0.9956], ["Si", 0.553, 0.7277, 0.0058], ["Si", 0.7178, 0.4966, 0.0062], ["Hf", 0.3913, 0.6595, 0.8386], ["N", 0.7814, 0.0773, 0.9491], ["O", 0.981, 0.6598, 0.8347], ["O", 0.6686, 0.4786, 0.5295], ["Zn", 0.3141, 0.1876, 0.5267], ["Hf", 0.3819, 0.7091, 0.619], ["O", 0.4842, 0.0137, 0.8111], ["O", 0.726, 0.5612, 0.8065], ["Hf", 0.7443, 0.0824, 0.6224], ["O", 0.1066, 0.3074, 0.821], ["Hf", 0.4296, 0.263, 0.6129], ["O", 0.2, 0.3892, 0.7423], ["Hf", 0.3464, 0.7498, 0.935], ["O", 0.5488, 0.7596, 0.8164], ["O", 0.7038, 0.9391, 0.6591], ["O", 0.9591, 0.9641, 0.7019], ["O", 0.2266, 0.7404, 0.8787], ["N", 0.803, 0.5658, 0.8968], ["O", 0.7709, 0.7983, 0.4791], ["N", 0.7762, 0.2441, 0.5018], ["Hf", 0.3829, 0.4593, 0.5345], ["Zn", 0.6262, 0.5547, 0.8908], ["Hf", 0.0808, 0.812, 0.6963], ["Hf", 0.2779, 0.3809, 0.8068], ["Zn", 0.9804, 0.9056, 0.5887], ["O", 0.1195, 0.6256, 0.4536], ["O", 0.1343, 0.1175, 0.9828], ["N", 0.5151, 0.9366, 0.5021], ["O", 0.2142, 0.5389, 0.5421], ["O", 0.0827, 0.0113, 0.6217], ["O", 0.5311, 0.2319, 0.9515], ["N", 0.8669, 0.855, 0.9791], ["N", 0.0011, 0.8442, 0.8964], ["N", 0.3527, 0.6043, 0.6755], ["O", 0.4781, 0.8741, 0.732], ["Zn", 0.3373, 0.9132, 0.5109], ["N", 0.2535, 0.9173, 0.948], ["O", 0.2833, 0.0333, 0.7324], ["Hf", 0.0057, 0.323, 0.7551], ["O", 0.6049, 0.3749, 0.8911], ["Zn", 0.8145, 0.8289, 0.688], ["O", 0.7699, 0.8329, 0.7503], ["N", 0.7381, 0.0845, 0.7534], ["N", 0.9344, 0.7279, 0.6606], ["O", 0.2248, 0.9778, 0.8306], ["O", 0.6101, 0.2742, 0.8072], ["Hf", 0.0611, 0.6707, 0.8935], ["O", 0.4964, 0.8001, 0.9638], ["N", 0.9891, 0.7566, 0.5571], ["O", 0.3627, 0.2438, 0.7717], ["O", 0.9349, 0.4067, 0.6993], ["Hf", 0.1086, 0.6583, 0.7842], ["N", 0.3705, 0.3871, 0.9754], ["O", 0.0961, 0.4631, 0.6334], ["N", 0.2394, 0.3127, 0.4937], ["O", 0.4691, 0.2922, 0.5428], ["O", 0.8419, 0.0177, 0.575], ["Zn", 0.007, 0.1064, 0.6684], ["O", 0.4506, 0.6009, 0.5707], ["O", 0.9639, 0.9972, 0.4927], ["Zn", 0.6236, 0.9604, 0.7431], ["N", 0.119, 0.6321, 0.717], ["Hf", 0.1218, 0.3808, 0.5399], ["O", 0.344, 0.1179, 0.6519], ["N", 0.9851, 0.4567, 0.4956], ["O", 0.4442, 0.4912, 0.8045], ["Zn", 0.4648, 0.1869, 0.8227], ["O", 0.0438, 0.0874, 0.892], ["Zn", 0.6927, 0.2223, 0.7223], ["Hf", 0.7785, 0.7213, 0.9374], ["Hf", 0.8393, 0.4056, 0.5315], ["O", 0.5589, 0.5987, 0.7365], ["Hf", 0.6998, 0.223, 0.9189], ["O", 0.6166, 0.1251, 0.4576], ["N", 0.9678, 0.2917, 0.5679], ["O", 0.2403, 0.6016, 0.9579], ["Hf", 0.283, 0.2103, 0.7128], ["Zn", 0.669, 0.706, 0.7735], ["N", 0.972, 0.6443, 0.9566], ["Zn", 0.6219, 0.8176, 0.6239], ["Zn", 0.9081, 0.1392, 0.5313], ["N", 0.8522, 0.2814, 0.8726], ["O", 0.5848, 0.6433, 0.645], ["O", 0.7663, 0.392, 0.9681], ["O", 0.5464, 0.4104, 0.6192], ["Zn", 0.4082, 0.9493, 0.6814], ["O", 0.2529, 0.7785, 0.4902], ["O", 0.2797, 0.3332, 0.5827], ["Zn", 0.6302, 0.8131, 0.5182], ["Hf", 0.3345, 0.9379, 0.7832], ["Hf", 0.7725, 0.1832, 0.8155], ["O", 0.243, 0.8508, 0.6701], ["O", 0.1027, 0.2185, 0.7022], ["Hf", 0.88, 0.4934, 0.8335], ["Hf", 0.9055, 0.9744, 0.7669], ["Hf", 0.0319, 0.2659, 0.8809], ["O", 0.0139, 0.2995, 0.9502], ["O", 0.6178, 0.6369, 0.4526], ["Hf", 0.9162, 0.4697, 0.9409], ["N", 0.5865, 0.1433, 0.5957], ["O", 0.6579, 0.1039, 0.8692], ["Hf", 0.1581, 0.9425, 0.8897], ["Hf", 0.9355, 0.3702, 0.6302], ["O", 0.3488, 0.2973, 0.8622], ["O", 0.1214, 0.1315, 0.4547], ["Zn", 0.917, 0.8282, 0.5086], ["N", 0.3141, 0.0396, 0.5547], ["Zn", 0.1491, 0.7039, 0.539], ["N", 0.8263, 0.4943, 0.5996], ["N", 0.4446, 0.5781, 0.8959], ["Hf", 0.4354, 0.3901, 0.9104], ["O", 0.4395, 0.4921, 0.4774], ["O", 0.6836, 0.7378, 0.5708], ["O", 0.3, 0.751, 0.7802], ["O", 0.0477, 0.8324, 0.7639], ["O", 0.8485, 0.0028, 0.8303], ["Hf", 0.5773, 0.9042, 0.8579], ["Hf", 0.6103, 0.4386, 0.7773], ["N", 0.6167, 0.3689, 0.7152], ["Zn", 0.4078, 0.702, 0.7279], ["O", 0.4279, 0.8335, 0.8804], ["Hf", 0.8615, 0.9728, 0.896], ["Hf", 0.207, 0.4908, 0.6845], ["O", 0.8557, 0.203, 0.6514], ["Hf", 0.2577, 0.9647, 0.611], ["O", 0.0, 0.5017, 0.7801], ["N", 0.4538, 0.8839, 0.6213], ["O", 0.3624, 0.3519, 0.6744], ["Zn", 0.9123, 0.657, 0.6009], ["Zn", 0.9491, 0.5797, 0.6956], ["Zn", 0.6295, 0.2205, 0.5376], ["Hf", 0.6461, 0.5585, 0.5859], ["O", 0.83, 0.3489, 0.7868], ["O", 0.9593, 0.1499, 0.7754], ["O", 0.227, 0.5572, 0.8228], ["N", 0.655, 0.6249, 0.9806], ["O", 0.0289, 0.467, 0.8872], ["N", 0.7206, 0.8459, 0.8942], ["Hf", 0.519, 0.4923, 0.6794], ["O", 0.2465, 0.7885, 0.5858], ["Zn", 0.4971, 0.0032, 0.5679]]}, "definitions": "The barrier for holes is the channel's valence edge less the insulator's, and that for electrons is the insulator's conduction edge less the channel's. By our own rule, the glass's valence edge passes over one filled level for every 20 anions, which in oxides usually puts it 0.2 to 0.7 eV under the highest, and with nitrogen can put it further. Its conduction edge passes over up to as many empty levels that are spread over fewer than ten atoms.", "run_times": ["r²SCAN and HSE06 on the channel's crystal in our DFT code (8 atoms): 26 s on 16 vCPUs (Intel Xeon).", "melt, quench and vibrations of the glass with PET-MAD, 6 runs (115 atoms): 2,425 to 2,630 s each on 4 vCPUs (AMD EPYC).", "r²SCAN relaxation of the glass in our DFT code, 6 runs (115 atoms): 299 to 652 s each on 16 vCPUs (AMD EPYC, Intel Xeon).", "levels of the glass in our DFT code, once with HSE06 and twice with dielectric-dependent PBE0, 6 runs (115 atoms): 598 to 2,088 s each on 16 vCPUs (AMD EPYC, Intel Xeon).", "melt and quench of the insulator on the channel with PET-MAD, 10 runs (229 atoms): 528 to 1,390 s each on 16 vCPUs (AMD EPYC, Intel Xeon).", "r²SCAN relaxation of the stack in our DFT code, 10 runs (229 atoms): 184 to 527 s each on 16 vCPUs (AMD EPYC, Intel Xeon)."]}